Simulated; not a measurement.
{"formula": "CaBr2", "space_group": "Pnnm", "property": "relaxed structure and ground state", "method": {"name": "vdW-DF3-opt2", "program": "VASP 6.6.1", "in_general": "The crystal is relaxed with density functional theory in VASP, a plane-wave PAW code, using vdW-DF3-opt2, a nonlocal van der Waals functional, with spin. DFT starts from a learned potential's guess (PET-MAD or PET-OMat) where that lies near the starting structure, and from the starting structure too where the guess goes far. A few collinear magnetic orders are tried wherever a moment survives, and the relaxation keeps the starting symmetry unless such an order lowers it. All this is at 0 K, for perfectly ordered crystals, without zero-point energy, spin–orbit coupling or a Hubbard U. VASP gives the energies, forces and stresses, and our own optimiser moves the atoms and the cell, with the stress corrected for the finite cutoff."}, "structure": {"cell": {"a": 6.479, "b": 6.884, "c": 4.283}, "sites": [["Ca", "2a", 0, 0, 0], ["Br", "4g", 0.2544, 0.3443, 0]], "relaxed_in": "vdW-DF3-opt2", "starting_structure": "a measured one from the Crystallography Open Database", "before_relaxation": {"space_group": "Pnnm", "cell": {"a": 6.584, "b": 6.871, "c": 4.342}, "sites": [["Ca", "2a", 0, 0, 0], ["Br", "4g", 0.275, 0.325, 0]]}}, "values": {"volume_Å3_per_atom": 31.84, "density_g_per_cm3": 3.47, "formation_energy_eV_per_atom": -2.088, "band_gap_eV": 4.44, "least_direct_gap_eV": 4.44, "magnetic_order": "none"}, "measured": ["Measured at an unlisted temperature: a = 6.584 Å, b = 6.871 Å and c = 4.342 Å (Brackett et al., Journal of Inorganic and Nuclear Chemistry 25, 1295, 1963; COD 4031227). The relaxed volume is 2.8% smaller. In the measured cell, the relaxed fractional coordinates put every atom within 0.19 Å of its measured place."], "notes_on_the_results": {"notes": ["Relaxed CaBr₂: space group Pnnm, 6 atoms in the primitive cell, 31.84 Å³ per atom, 3.47 g/cm³", "Neighbours: Ca has 6 Br (4 at 2.88 and 2 at 2.89 Å) [CaBr₆ octahedron, angles 84 to 96°]. Br has 3 Ca (2 at 2.88 and 1 at 2.89 Å).", "Formation energy: −2.088 eV per atom, from fcc Ca (space group Fm-3m) and solid Br₂ (space group Cmce).", "Magnetism: no moments survive from a start with parallel spins.", "Band gap (vdW-DF3-opt2): 4.44 eV, direct, at Γ."]}, "run_times": {"this_calculation": ["VASP, vdW-DF3-opt2 single point, 2 runs (6 atoms): 36 s (24 k-points, spin-polarised, light settings) and 43 s (120 k-points) on 16 vCPUs (AMD EPYC).", "The learned potential PET-OMat, finite-difference Hessian to precondition DFT's relaxation (6 atoms): 9 s on 4 vCPUs (AMD EPYC).", "VASP, vdW-DF3-opt2 relaxation (6 atoms, 24 k-points, 4 steps): 78 s on 16 vCPUs (AMD EPYC).", "VASP, vdW-DF3-opt2 single point with band energies (6 atoms, 54 k-points, bands at 91 k-points): 63 s on 16 vCPUs (AMD EPYC).", "Together these used 59 vCPU-minutes."]}}